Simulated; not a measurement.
{"formula": "AuRhS2", "space_group": "P2/c", "property": "Bader charges", "method": {"name": "r²SCAN, with Bader's analysis of the density", "program": "our DFT code", "known_error": "In our tests on over 100 crystals, our DFT code's and VASP's mean charges of an element differed by 0.01 e in the median, and by about 0.3 e at most, in perchlorates, where our DFT code's match a calculation with all the electrons."}, "notes": ["A Bader charge is not an oxidation state: in a salt it's usually smaller, and in an alloy it also counts how the atoms share the space.", "Our own script averages the atoms' charges, and gives any maximum of the density on a bond between two like atoms of a non-metal or metalloid to those atoms.", "The values leave out spin–orbit coupling."], "caution": "The crystal's structure or ground state is in some doubt; see the notes after the results.", "structure": {"cell": {"a": 6.821, "b": 3.556, "c": 6.167, "beta": 98.24}, "sites": [["Au", "2a", 0, 0, 0], ["Rh", "2f", 0.5, 0.2481, 0.25], ["S", "4g", 0.3226, 0.2321, 0.5535]], "relaxed_in": "r²SCAN", "starting_structure": "a calculated one from the Alexandria database"}, "values": {"mean_charges_e": {"Au": 0.18, "Rh": 0.63, "S": -0.4}, "mean_basin_volumes_Å3": {"Au": 24.2, "Rh": 13.9, "S": 18.0}}, "ground_state": {"method": "r²SCAN", "program": "our DFT code", "energy_above_hull_meV_per_atom": 59, "magnetic_order": "none"}, "notes_on_the_results": {"notes": ["The remaining notes are on the crystal's structure and ground state.", "The crystal lies 59 meV per atom above another structure of this formula, one from OQMD in space group R-3m.", "In r²SCAN, a gap as narrow as this crystal's is often half the real one, or less."]}, "run_times": {"this_property": ["Our DFT code, r²SCAN single point with Bader charges (8 atoms, 252 k-points): 12 s on 4 vCPUs (AMD EPYC)."]}}